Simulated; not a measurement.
{"material": "amorphous Al₆₅Na₃₅ oxide", "family": "silicate glasses and oxynitrides", "design": {"base": "Al", "second": "Na", "second_percent": 35, "third": null, "third_percent": 0, "fourth": null, "fourth_percent": 0, "nitrogen": 0}, "nominal_atomic_percent": {"Al": 30.23, "Na": 16.28, "O": 53.49}, "method": "The learned potential PET-MAD-S 1.6 cooled 6 melts of about 100 atoms (starting temperature 3400 to 3700 K) at 75 to 81 K/ps, with its pressure corrected to DFT's, to 45% of their starting temperature, and then to 300 K in a few ps. r²SCAN+rVV10 then relaxed each glass's atoms and volume at 0 K. Springs kept the hot anions from pairing. So fast a quench leaves more disorder than a real glass has, and the composition may really crystallise or unmix. VASP then calculated the cells in r²SCAN+rVV10 at one k-point, without spin. A cell counts as relaxed if no force is over 0.15 eV/Å. A learned potential proposes how the ions follow a strain or a field, and directions in which it slides are pinned. That can leave one cell's modulus a fifth too high. The moduli are Voigt's averages, an upper bound. Neighbours are counted within 1.32 times the cation's usual distance to its three nearest anions, and their means are over the cations. The mean bond length averages each kind of bond's median. The formation energy is from the elements' crystals and molecules, whose runs had their own cutoff and k-meshes, with no correction. The electrons' responses are plain r²SCAN's. The spectrum is of independent electrons on a finer mesh, with the empty bands raised by HSE06's shift. Tauc's line is fitted where α is 30,000 to 200,000 per cm, and no gap is given where it ends well below the cells' lowest transitions. The index is at 633 nm, from ε∞ in a finite field, with that spectrum's dispersion.", "check_against_measurements": {"summary": "Against measurements on dense films and bulk glasses of oxides and oxynitrides, this method's mean error, and its root-mean-square error in a change, were: density 1% low and 5% (45 cases); Young's modulus 18% low and 21% (29 cases); index 1% high and 3% (34 cases); dielectric constant κ 3% low and 37% (76 cases); Tauc gap 13% low and 23% (31 cases, and 1 with no value). Over amorphous materials of all sorts, they were 1% high and 2% for 50 bond lengths, and 1% high and 13% for 53 coordination numbers. No formation energy or thermal conductivity was compared.", "properties": {"density": {"bar": "met", "least_change_taken_as_resolved": "12%"}, "Young's modulus": {"bar": "missed, with an error in a change of 21% (23% among films), against a bar of 11% and 64% for predicting no change", "least_change_taken_as_resolved": "26%"}, "refractive index": {"bar": "missed, with an error in a change of 4.1% among films, against a bar of 3.5% and 19% for predicting no change", "least_change_taken_as_resolved": "7%"}, "dielectric constant κ": {"bar": "missed, with an error in a change of 37% (45% among films), against a bar of 15% and 90% for predicting no change", "least_change_taken_as_resolved": "57%"}, "Tauc gap": {"bar": "missed, with an error in a change of 23%, against a bar of 9% and 39% for predicting no change", "least_change_taken_as_resolved": "26%"}, "mean bond length": {"bar": "missed, with an error in a change of 2.7% among films, against a bar of 2% and 22% for predicting no change", "least_change_taken_as_resolved": "4%"}, "mean coordination number": {"bar": "missed, with an error in a change of 13% (15% among films), against a bar of 10% and 69% for predicting no change", "least_change_taken_as_resolved": "17%"}}}, "density_g_per_cm3": {"mean": 2.662, "standard_error": 0.008, "cells": 6}, "youngs_modulus_gpa": {"mean": 87.326, "standard_error": 2.858, "cells": 6}, "refractive_index": {"mean": 1.578, "standard_error": 0.001, "cells": 4}, "static_dielectric_constant": {"mean": 7.218, "standard_error": 0.253, "cells": 4}, "tauc_gap_ev": {"mean": 5.09, "standard_error": 0.056, "cells": 4}, "mean_coordination": {"mean": 4.489, "standard_error": 0.017, "cells": 6}, "mean_bond_length_angstrom": {"mean": 2.025, "standard_error": 0.004, "cells": 6}, "formation_energy_ev_per_atom": {"mean": -2.919, "standard_error": 0.005, "cells": 6}, "reuss_lower_bound_on_youngs_modulus_gpa": 82.464, "neighbours": {"Al": {"O": {"number": 4.122, "median_distance_angstrom": 1.768}}, "Na": {"O": {"number": 5.175, "median_distance_angstrom": 2.407}}, "O": {"Al": {"number": 2.331, "median_distance_angstrom": 1.768}, "Na": {"number": 1.569, "median_distance_angstrom": 2.407}}}, "spectrum": {"note": "Near and below the gap it includes the defect states that so fast a quench leaves.", "photon_energy_ev": [4.1, 4.6, 5.1, 5.6, 6.1, 6.6, 7.1, 7.6, 8.1], "epsilon_2": [0.0, 0.0, 0.016, 0.056, 0.203, 0.423, 0.665, 0.79, 0.917]}, "notes_on_the_results": {"remarks": ["HSE06's highest filled and lowest empty levels at Γ, which may be a defect's, lie 5.12, 5.02, 4.78, 5.03 eV apart in the cells. It puts the six levels on each side of the gap 1.09 eV further apart, on average, than r²SCAN does.", "Tauc's line is fitted to the cells' mean r²SCAN spectrum of independent electrons, raised by that much, where α is 30,000 to 200,000 cm⁻¹. α first reaches 10,000 cm⁻¹ at 5.65 eV and 100,000 cm⁻¹ at 6.90 eV.", "The cells' own indices are 1.581, 1.576, 1.575, 1.579, and those cells' mean density is 2.672 g/cm³."]}, "run_times": ["melt and quench on the learned potential PET-MAD-S 1.6 (with VASP's single points, to correct its pressure), 6 runs (99 to 103 atoms): 2,953 to 6,642 s each on 4 vCPUs (AMD EPYC, Intel Xeon).", "r²SCAN+rVV10 relaxation in VASP, 6 runs (99 to 103 atoms): 349 to 811 s each on 16 vCPUs (AMD EPYC, Intel Xeon).", "r²SCAN response to a field in VASP, 4 runs (99 atoms): 494 to 1,934 s each on 16 vCPUs (AMD EPYC, Intel Xeon).", "r²SCAN+rVV10 force constants in VASP, 4 runs (99 atoms): 808 to 1,198 s each on 16 vCPUs (AMD EPYC, Intel Xeon).", "r²SCAN+rVV10 elastic constants in VASP, 6 runs (99 to 103 atoms): 1,316 to 1,659 s each on 16 vCPUs (AMD EPYC, Intel Xeon).", "HSE06 levels in VASP, 4 runs (99 atoms): 97 to 137 s each on 16 vCPUs (AMD EPYC, Intel Xeon).", "r²SCAN optical spectrum in VASP, 4 runs (99 atoms): 401 to 613 s each on 16 vCPUs (AMD EPYC, Intel Xeon)."]}